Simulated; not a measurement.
{"formula": "Ga2Al5", "space_group": "C2/c", "property": "optical response and colour of a metal", "method": {"name": "r²SCAN", "program": "dft", "known_error": "In our tests on 21 metals, its reflectance near 633 nm missed the measured one by 4 percentage points in the median, but by 19 to 28 in copper, TiN and AuAl₂, and in an earlier test by 38 in VN."}, "notes": ["The spectrum is that of independent particles, without local fields or spin–orbit coupling. The free electrons' damping isn't calculated, but taken as 0.1 eV. The transitions between bands are smeared by 0.1 eV, and their lifetimes, which would smooth peaks and dips, are left out.", "A reflectance is a flat surface's at normal incidence, and the colour is that of its mirror reflection in daylight. They and ε are means over polarisations. The film is free-standing and has that mean ε, and the sunlight is AM1.5G. The sphere is far smaller than the wavelength, and a value for a range is a mean over photon energy.", "The lowest plasmon is taken as the first energy at which ε₁ rises through zero with an ε₂ under 2, or under 5 if that zero is sharp. The strongest peak of energy loss can lie far higher. Over 8 eV ε₁ often grazes zero, so the plasmon can be many eV wide, and another zero could have counted. Its energy hasn't been tested against measurement."], "values": {"unscreened_plasma_energy_of_free_electrons_eV": 10.25, "least_unscreened_plasma_energy_over_polarisations_eV": 9.85, "polarisation_of_plasmon_and_onset": "none, as they are those of the mean ε", "lowest_plasmon_eV": 15.02, "interband_onset_eV": null, "reflectance_percent": {"450 nm": 92, "550 nm": 92, "633 nm": 91, "650 nm": 91}, "permittivity_at_633_nm": {"ε1": -60, "ε2": 24}, "interband_ε2": {"0.5 eV": 205, "0.75 eV": 94, "1 eV": 63, "1.25 eV": 64, "1.5 eV": 49, "2 eV": 21, "3 eV": 5.7, "5 eV": 1.1}, "plasmonic_quality_−ε1/ε2_at_633_nm": 2.5, "colour_CIELAB": {"L*": 97, "a*": 0, "b*": 0, "C*": 0}, "sunlight_absorbed_by_an_opaque_piece_percent": 8, "daylight_through_a_10_nm_film_percent": 7, "width_of_hyperbolic_range_eV": 0.0, "absorption_of_a_small_sphere_in_water_um2_per_um3": {"400 to 700 nm": 2.1, "700 to 1350 nm": 0.73}, "mean_interband_ε2_from_800_to_2500_nm": 82}, "structure": {"cell": {"a": 14.971, "b": 4.914, "c": 6.303, "beta": 90.18}, "sites": [["Ga", "8f", 0.0726, 0.1289, 0.1103], ["Al", "4e", 0, 0.6287, 0.25], ["Al", "8f", 0.1449, 0.3817, 0.4642], ["Al", "8f", 0.2129, 0.1183, 0.8221]], "relaxed_in": "r²SCAN", "starting_structure": "a calculated one from the Alexandria database"}, "ground_state": {"method": "r²SCAN", "program": "dft", "energy_above_hull_meV_per_atom": 89, "magnetic_order": "none"}, "notes_on_the_results": {"notes": ["The free electrons' plasma energy is 10.25 eV (10.6 along b, 10.3 at 12° from a and 9.9 at 12° from c). With the transitions between bands, the lowest plasmon lies at 15.02 eV, where the mean ε₁ rises through zero and ε₂, with the free electrons' part, is 0.04.", "The mean ε₂ of the transitions between bands is already over 1 at 0.3 eV, the lowest energy that is looked at, so no onset is given. A clear window, in which it stays under 1 just above the plasmon, is looked for only where the plasmon lies under 5 eV.", "At 633 nm, depending on the polarisation, the reflectance runs from 89 to 93%, a contrast of 4 points.", "The absorption of a small sphere of it in water has no strong, clear peak between 0.5 and 5 eV, but rises to 18 μm² per μm³ by 5 eV. The sphere's plasmon needs ε₁ near −3.5 and a small ε₂."]}, "run_times": {"this_property": ["r²SCAN single point with independent-particle optics (14 atoms, 240 k-points, 120-point k-mesh for the optics, 114 bands, k·p interpolation between the k-points): 76 s on 16 vCPUs (AMD EPYC)."]}}